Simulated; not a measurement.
{"property": "core-level binding energies and their shifts (XPS)", "surface": "hydroxylated monoclinic HfO₂(001), with 7.6 bridging OH per nm²", "species": "CO2 (carbon dioxide), adsorbed whole. 1 of its O is bonded to 2 Hf of the surface; its C is bonded to 1 O of the surface. It accepts 2 hydrogen bonds. Within the slab 1 Hf–O bond opened.", "structure_from": "r²SCAN+rVV10 in our DFT code relaxed it, after a search with a learned potential. It's the lowest structure found in which the adsorbate stays whole, and its reactions, which may lead lower, weren't searched for. In that functional it lies at -0.73 eV from the clean slab and the free adsorbate.", "series": ["Core levels after adsorption of oxidants on hydroxylated monoclinic HfO₂(001), with 7.6 bridging OH per nm², changing the oxidant", "Core levels after adsorption of CO2 on hydroxylated HfO₂, changing its form and face", "Core levels after adsorption of CO2 on monoclinic HfO₂(001), changing how the surface is ended"], "slab": "The slab was cut from the bulk crystal, with 4 trilayers, of which the lowest is held. Water was split on it, at places that were sought with the learned potential PET-MAD and ranked in r²SCAN+rVV10. Its back has the same ending, which is held too. Here its cell has 16 H, 74 O, 32 Hf and C in all, on 1.06 nm², which makes 0.95 of the added species per nm².", "definition": "A binding energy is the energy that takes one electron out of that atom's core shell, with the other electrons relaxed and the nuclei held, as in the main line of an X-ray photoelectron spectrum (XPS). It counts from the clean face's vacuum level, with the substrate's own lines held where they are on the clean face, as spectra are aligned in practice. A measured spectrum counts from the sample's Fermi level, and so lies several eV lower, so it's the distances between the lines here, the substrate's included, that compare with one. A shift is this line less the other, so that a positive one is a higher binding energy. Its initial-state part is the change in the depth of the shell's Kohn–Sham level without a hole, and its final-state part is the rest, which is negative where the hole is better screened. Satellites, multiplets and vibrations are left out.", "method": "Plane-wave PAW DFT in VASP 6.6.1, in r²SCAN, HSE06 and PBEsol, all on that one structure, with a cutoff of 450 eV, real-space projectors, Gaussian smearing of 0.05 eV, the Γ point, and the Coulomb kernel cut off across the vacuum. The PAW files are H, O, Hf_sv_GW and C. Each energy is the difference of two self-consistent total energies, with and without the hole (ΔSCF). The hole is spherical and has no spin, and the rest of the core is frozen. The runs have no spin. The electron leaves the slab. Our own classical correction turns the thin slab, with a hole in every cell, into a thick solid with one hole. It treats the hole as a charge in a layered dielectric (after Komsa and Pasquarello, Phys. Rev. Lett. 110, 095505, 2013), whose permittivity is the slab's own answer to a field in r²SCAN. With a hole the bands' fillings are held, with few or no empty bands, so VASP's warnings of too few bands and of their order are expected. The energy is minimised until a step gains under 3 meV, or for at most 16 steps (twice, if those still gain over 30), in PBEsol from the ground state's orbitals, and then in each other functional from the last one's. That aims at the state which grows out of the ground state, though where the hole pulls an empty level down, electrons can drift into it. Charges are Bader's, from critic2, and count the hole's own. They're only a rough guide to a shift, since a hole makes its atom's basin swell, and the border between two atoms of one element moves easily. So a species' gain of Bader electrons overstates what the hole draws from the slab, most of all where its atom is bonded to the surface. A bond here is a distance within about 0.4 Å of the sum of two covalent radii.", "scale": "The calculation gives only differences, so each functional is made to match one measured line of each element, which no shift depends on: O 1s at 539.9 eV in H2O gas (as given by Ozaki et al., 2016); C 1s at 290.84 eV in CH4 gas (as given by Wang and Chong, 2025); Hf 4f7/2 at 14.2 eV from the Fermi level in hafnium (as given by the X-Ray Data Booklet), with HSE06 made to match r²SCAN on HfCl4 gas instead. ", "known_errors": "Our lab check was on OH, water and small molecules on oxides, half of them on TiO₂. r²SCAN missed 14 measured shifts between two lines of one element in one sample by 0.30 eV on average, or 11% of their mean size (HSE06 by 0.31 eV and PBEsol by 0.29 eV), and by 1.1 at most, and had the right sign in 14 of the 14 of 0.2 eV or more. It missed 4 distances between lines of unlike elements by 0.34 eV on average, or 0.16% (HSE06 by 0.26 eV and PBEsol by 0.53 eV), and by 0.5 at most. That met our own marks. It had no case like this one, with such a species on this sort of substrate, so these values' errors may be larger. A transition metal's own line in a compound is less sure: r²SCAN missed 6 measured shifts of Ti, Cr, Fe and Co between gases by 0.45 eV on average, or 18% (HSE06 by 0.30 eV). The scale of Hf is set in a metallic crystal, and carries over to other materials less well. On such scales r²SCAN's binding energies of gases were off from measurements by -0.1 to +0.1 eV for Sn, -1.2 to -0.3 eV for Ti, -1.1 to -0.3 eV for Cr, +0.3 to +0.4 eV for Fe and +0.2 to +0.9 eV for Co (at most 0.3%), and no other element was tested. A distance between such a line and another element's has that error too, and shifts between like compounds should be surer. On the molecules by which we chose the PAW files, r²SCAN's shifts differed on average from those of all-electron PySCF, whose whole core relaxes, by 0.03 eV for O (2%; 8 molecules; 0.05 eV in the final-state part alone), 0.05 eV for C (1%; 10 molecules; 0.03 eV in the final-state part alone) and 0.04 eV for Hf (2%; 3 molecules; 0.25 eV in the final-state part alone). In tests on a few insulators and semiconductors, a line moved by 0.03 eV on average and 0.16 at most with the holes twice as far apart, at the same coverage (21 holes, in PBEsol); by 0.03 eV on average and 0.10 at most with a thicker slab (9 holes, in PBEsol); by 0.01 eV on average and 0.08 at most with a finer k-mesh (15 holes, in PBEsol); by 0.03 eV on average and 0.13 at most with a cutoff of 600 eV and exact projectors (9 holes, in r²SCAN). Between our thin slabs of one compound, the distance of the substrate's own lines from each other varies by up to about 0.4 eV (0.7 in SrTiO₃). No shift of a surface species from a free molecule was checked against measurements, and such a one also has the error of the face's vacuum level. The lines are for this coverage, and include the field of the species in the other cells. In three PBEsol tests outside metals, a quarter of the coverage moved a line by 0.14 to 0.37 eV, or 14 to 27% of the species' change to the vacuum level. A line also depends on its structure: bonds 0.02 Å shorter moved one molecule's Hf 4f by 0.22 eV.", "substrate": {"about": "Its own lines are of a hole on one atom near the clean slab's middle, which is only 5 Å under its outermost atoms, moved by their initial-state shifts to the mean of that element's atoms there.", "binding_energy_eV": {"Hf 4f7/2": {"r²SCAN": 21.39, "HSE06": 21.39, "PBEsol": 21.0}, "O 1s": {"r²SCAN": 535.3, "HSE06": 535.31, "PBEsol": 535.4}}, "standard_deviation_of_those_atoms'_levels_in_r²SCAN_eV": {"Hf": 0.03, "O": 0.16}, "electronic_permittivity_in_the_slab's_middle_in_r²SCAN": 4.3, "change_of_the_vacuum_level_from_the_clean_face's_in_r²SCAN_eV": 0.65}, "lines": [{"line": "O 1s", "atom": "O1", "which_is": "O in CO2, bonded to C, and to 2 Hf of the surface", "atoms_like_it_with_itself": 1, "bond_lengths_ang": {"C": [1.42], "surface Hf": [2.16, 2.18]}, "hydrogen_bonds": ["accepted from O, 1.91 Å from the H"], "height_over_the_clean_face's_outermost_heavy_atom_ang": -0.1, "binding_energy_eV": {"r²SCAN": 536.8, "HSE06": 536.86, "PBEsol": 536.86}, "shifts": [{"from": "the substrate's own line", "eV": {"r²SCAN": 1.5, "HSE06": 1.55, "PBEsol": 1.46}, "initial-state_part_in_r²SCAN_eV": 0.86, "final-state_part_in_r²SCAN_eV": 0.64}, {"from": "free CO2's O bonded to C", "eV": {"r²SCAN": -4.64, "HSE06": -4.56, "PBEsol": -4.56}, "initial-state_part_in_r²SCAN_eV": -1.6, "final-state_part_in_r²SCAN_eV": -3.04}], "in_r²SCAN": {"bader_charge_without_and_with_the_hole_e": [-1.24, -0.74], "species'_gain_of_bader_electrons_with_the_hole": 0.39, "correction_for_the_hole's_images_already_included_eV": 3.1}}, {"line": "C 1s", "atom": "C2", "which_is": "C in CO2, bonded to 2 O, and to O of the surface", "atoms_like_it_with_itself": 1, "bond_lengths_ang": {"O": [1.21, 1.42], "surface O": [1.28]}, "height_over_the_clean_face's_outermost_heavy_atom_ang": 1.1, "binding_energy_eV": {"r²SCAN": 294.25, "HSE06": 294.54, "PBEsol": 294.05}, "shifts": [{"from": "free CO2's C bonded to 2 O", "eV": {"r²SCAN": -3.37, "HSE06": -3.37, "PBEsol": -3.33}, "initial-state_part_in_r²SCAN_eV": -0.71, "final-state_part_in_r²SCAN_eV": -2.66}], "in_r²SCAN": {"bader_charge_without_and_with_the_hole_e": [2.25, 0.98], "species'_gain_of_bader_electrons_with_the_hole": 0.95, "correction_for_the_hole's_images_already_included_eV": 3.26}}, {"line": "O 1s", "atom": "O3", "which_is": "O in CO2, bonded to C", "atoms_like_it_with_itself": 1, "bond_lengths_ang": {"C": [1.21]}, "hydrogen_bonds": ["accepted from O, 2.04 Å from the H"], "height_over_the_clean_face's_outermost_heavy_atom_ang": 2.0, "binding_energy_eV": {"r²SCAN": 536.29, "HSE06": 536.28, "PBEsol": 536.33}, "shifts": [{"from": "the substrate's own line", "eV": {"r²SCAN": 0.99, "HSE06": 0.97, "PBEsol": 0.92}, "initial-state_part_in_r²SCAN_eV": -0.43, "final-state_part_in_r²SCAN_eV": 1.42}, {"from": "free CO2's O bonded to C", "eV": {"r²SCAN": -5.15, "HSE06": -5.14, "PBEsol": -5.1}, "initial-state_part_in_r²SCAN_eV": -2.89, "final-state_part_in_r²SCAN_eV": -2.26}], "in_r²SCAN": {"bader_charge_without_and_with_the_hole_e": [-1.22, -0.68], "species'_gain_of_bader_electrons_with_the_hole": 0.36, "correction_for_the_hole's_images_already_included_eV": 3.33}}, {"line": "Hf 4f7/2", "atom": "Hf4", "which_is": "surface Hf bonded to 6 O, and to O of the species", "atoms_like_it_with_itself": 2, "bond_lengths_ang": {"O": [2.04, 2.09, 2.11, 2.14, 2.14, 2.24], "species O": [2.18]}, "height_over_the_clean_face's_outermost_heavy_atom_ang": -1.1, "binding_energy_eV": {"r²SCAN": 21.61, "HSE06": 21.63, "PBEsol": 21.2}, "shifts": [{"from": "the substrate's own line", "eV": {"r²SCAN": 0.21, "HSE06": 0.24, "PBEsol": 0.2}, "initial-state_part_in_r²SCAN_eV": -0.01, "final-state_part_in_r²SCAN_eV": 0.22}], "in_r²SCAN": {"bader_charge_without_and_with_the_hole_e": [2.66, 2.8], "range_of_the_like_atoms'_initial-state_shifts_from_this_one_eV": [0.0, 0.25], "correction_for_the_hole's_images_already_included_eV": 2.96}}, {"line": "O 1s", "atom": "O5", "which_is": "surface O bonded to Hf, and to C of the species", "atoms_like_it_with_itself": 1, "bond_lengths_ang": {"Hf": [2.14], "species C": [1.28]}, "height_over_the_clean_face's_outermost_heavy_atom_ang": 0.9, "binding_energy_eV": {"r²SCAN": 536.57, "HSE06": 536.56, "PBEsol": 536.61}, "shifts": [{"from": "the substrate's own line", "eV": {"r²SCAN": 1.27, "HSE06": 1.25, "PBEsol": 1.21}, "initial-state_part_in_r²SCAN_eV": 0.14, "final-state_part_in_r²SCAN_eV": 1.13}], "in_r²SCAN": {"bader_charge_without_and_with_the_hole_e": [-1.23, -0.7], "correction_for_the_hole's_images_already_included_eV": 3.22}}], "agreement_of_the_functionals": {"shifts_whose_sign_they_agree_on": 7, "shifts_whose_sign_they_disagree_on": 0, "their_mean_span": "0.06 eV, or 3% of the shifts' mean size"}, "clean_face's_top_atoms'_binding_energies_in_r²SCAN_eV": ["O bonded to H and 2 Hf, 0.0 Å deep: 536.45", "Hf bonded to 6 O, 1.2 Å deep: 21.38", "Hf bonded to 7 O, 1.5 Å deep: 21.54", "O bonded to 2 Hf, 0.3 Å deep: 534.67", "O bonded to 3 Hf, 1.7 Å deep: 535.20", "O bonded to 4 Hf, 2.8 Å deep: 535.68", "O bonded to H and 2 Hf, 0.7 Å deep: 536.60"], "structure": {"about": "In Å, with z along the outward normal. The atoms with lines are numbered, and the rest of the species and the slab's nearest atoms follow.", "cell_ang": [[10.179, 0.0, 0.0], [0.0, 10.368, 0.0], [0.0, 0.0, 23.0]], "atoms": ["O1 0.00 0.00 0.00", "C2 0.75 0.16 1.20", "O3 0.28 0.77 2.13", "Hf4 1.64 -1.06 -0.98", "O5 1.88 -0.42 1.05", "H -1.15 -1.53 -0.04", "O 2.80 0.49 -1.61", "H 0.60 2.41 0.96", "O 3.43 -2.07 -0.62", "O 1.01 -2.50 -2.39", "O 0.70 -2.67 0.07", "Hf -0.58 1.56 -1.37", "O 0.49 0.02 -2.58", "H 3.96 -1.55 0.02", "O 0.76 2.49 0.01", "H 0.89 -2.98 0.96", "O -1.76 -2.11 -0.53", "O -2.29 0.48 -1.60", "Hf 2.09 1.12 -3.56", "Hf -0.51 -3.72 -1.33", "Hf -0.13 -1.50 -3.99"]}, "run_times": ["the ground state of a slab in VASP, in PBEsol and then r²SCAN and then HSE06, with its answer to a field (123 atoms): 2,124 s on 16 vCPUs (AMD EPYC).", "a core hole of a slab in VASP, in PBEsol and then r²SCAN and then HSE06, 5 runs (123 atoms): 1,147 to 1,627 s each on 16 vCPUs (AMD EPYC, Intel Xeon)."]}